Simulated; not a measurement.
{"series": "A metal's adatom takes a ligand from the terrace and desorbs (the metal and its face: Pd on Pd(111); the element that it takes: F; its other ligands, which are O atoms: 0; the atoms of that element on the cell's terrace: 1)", "what_changes": "the atoms of that element that it already has", "about": "These values are gathered from the members' own records, and the series may have further members that aren't given here. A pair of members is compared in the methods that have both. The methods disagree on it if two put it in opposite orders, each by more than any stated margin, and it's otherwise too close to tell if one is within that margin. Signs are counted likewise. A percentage is null where the mean size is within the margin. Agreement between methods doesn't show that they're right.", "quantities": [{"quantity": "the barrier to the ligand's uptake, from the lowest earlier minimum, in eV", "methods_and_checks": ["Plane-wave PAW DFT on slabs in the DFT code, with no zero-point terms. A learned potential proposed the structures, r²SCAN+rVV10 converged them, and any other method is a single point on those. This sort of step hasn't been checked against measurements. In a related check of 14 measured bonds of H, O, Cl and I atoms to metals, r²SCAN+rVV10 overbound by a mean 12% (28% in the four with a halogen), where RPBE erred by 5%. The methods' agreement is therefore also counted without them. Each member's path starts from just one arrangement. So a difference of several tenths of an eV, or as much as a barrier itself, may only reflect the side from which the ligand comes, or a missed path."], "members": [{"member": "0", "note": "Its own record lists a doubt. The barrier counts from before a move of 1.5 Å to the path's start, whose own saddle wasn't located. ", "r²SCAN+rVV10": 0.12, "rev-vdW-DF2": 0.05, "RPBE": 0.03}, {"member": "1", "note": "Its own record lists a doubt. The barrier's saddle is that of the approach across the terrace, with the new bond's atoms still 2.9 Å apart.", "r²SCAN+rVV10": 0.01, "rev-vdW-DF2": 0.0, "RPBE": -0.01}], "agreement": {"margin": 0.03, "rev-vdW-DF2 against r²SCAN+rVV10": {"on_each_member's_sign": {"agree": 1, "disagree": 0, "too_close_to_tell": 1}, "on_each_pair's_order": {"agree": 1, "disagree": 0}, "mean_difference": -0.04, "mean_absolute_difference_as_percent_of_the_mean_size": 61.5, "mean_absolute_difference_in_changes_between_members_as_percent_of_their_mean_size": 54.5}, "RPBE against r²SCAN+rVV10": {"on_each_member's_sign": {"agree": 0, "disagree": 0, "too_close_to_tell": 2}, "on_each_pair's_order": {"agree": 1, "disagree": 0}, "mean_difference": -0.055, "mean_absolute_difference_as_percent_of_the_mean_size": 84.6, "mean_absolute_difference_in_changes_between_members_as_percent_of_their_mean_size": 63.6}}}, {"quantity": "the reaction energy of the ligand's uptake, to the lowest adsorbed product found, in eV", "methods_and_checks": ["Plane-wave PAW DFT on slabs in the DFT code, with no zero-point terms. A learned potential proposed the structures, r²SCAN+rVV10 converged them, and any other method is a single point on those. This sort of step hasn't been checked against measurements. In a related check of 14 measured bonds of H, O, Cl and I atoms to metals, r²SCAN+rVV10 overbound by a mean 12% (28% in the four with a halogen), where RPBE erred by 5%. The methods' agreement is therefore also counted without them."], "members": [{"member": "0", "note": "Its own record lists a doubt.", "r²SCAN+rVV10": -0.09, "rev-vdW-DF2": -0.21, "RPBE": -0.28}, {"member": "1", "note": "Its own record lists a doubt.", "r²SCAN+rVV10": -0.7, "rev-vdW-DF2": -0.79, "RPBE": -0.82}], "agreement": {"margin": 0.03, "rev-vdW-DF2 against r²SCAN+rVV10": {"on_each_member's_sign": {"agree": 2, "disagree": 0}, "on_each_pair's_order": {"agree": 1, "disagree": 0}, "mean_difference": -0.105, "mean_absolute_difference_as_percent_of_the_mean_size": 26.6, "mean_absolute_difference_in_changes_between_members_as_percent_of_their_mean_size": 4.9}, "RPBE against r²SCAN+rVV10": {"on_each_member's_sign": {"agree": 2, "disagree": 0}, "on_each_pair's_order": {"agree": 1, "disagree": 0}, "mean_difference": -0.155, "mean_absolute_difference_as_percent_of_the_mean_size": 39.2, "mean_absolute_difference_in_changes_between_members_as_percent_of_their_mean_size": 11.5}}}, {"quantity": "the desorption energy of the lowest adsorbed product found, in eV", "methods_and_checks": ["Plane-wave PAW DFT on slabs in the DFT code, with no zero-point terms. A learned potential proposed the structures, r²SCAN+rVV10 converged them, and any other method is a single point on those. This sort of step hasn't been checked against measurements. In a related check of 14 measured bonds of H, O, Cl and I atoms to metals, r²SCAN+rVV10 overbound by a mean 12% (28% in the four with a halogen), where RPBE erred by 5%. The methods' agreement is therefore also counted without them."], "members": [{"member": "0", "note": "Its own record lists a doubt.", "r²SCAN+rVV10": 3.02, "rev-vdW-DF2": 2.74, "RPBE": 1.77}, {"member": "1", "note": "Its own record lists a doubt.", "r²SCAN+rVV10": 3.54, "rev-vdW-DF2": 3.06, "RPBE": 1.93}], "agreement": {"margin": 0.03, "all methods but RPBE": {"on_each_member's_sign": {"agree": 2, "disagree": 0}, "on_each_pair's_order": {"agree": 1, "disagree": 0}}, "all methods": {"on_each_member's_sign": {"agree": 2, "disagree": 0}, "on_each_pair's_order": {"agree": 1, "disagree": 0}}, "rev-vdW-DF2 against r²SCAN+rVV10": {"on_each_member's_sign": {"agree": 2, "disagree": 0}, "on_each_pair's_order": {"agree": 1, "disagree": 0}, "mean_difference": -0.38, "mean_absolute_difference_as_percent_of_the_mean_size": 11.6, "mean_absolute_difference_in_changes_between_members_as_percent_of_their_mean_size": 38.5}, "RPBE against r²SCAN+rVV10": {"on_each_member's_sign": {"agree": 2, "disagree": 0}, "on_each_pair's_order": {"agree": 1, "disagree": 0}, "mean_difference": -1.43, "mean_absolute_difference_as_percent_of_the_mean_size": 43.6, "mean_absolute_difference_in_changes_between_members_as_percent_of_their_mean_size": 69.2}}}, {"quantity": "the reaction energy, to the product in the gas, in eV", "methods_and_checks": ["Plane-wave PAW DFT on slabs in the DFT code, with no zero-point terms. A learned potential proposed the structures, r²SCAN+rVV10 converged them, and any other method is a single point on those. This sort of step hasn't been checked against measurements. In a related check of 14 measured bonds of H, O, Cl and I atoms to metals, r²SCAN+rVV10 overbound by a mean 12% (28% in the four with a halogen), where RPBE erred by 5%. The methods' agreement is therefore also counted without them."], "members": [{"member": "0", "note": "Its own record lists a doubt.", "r²SCAN+rVV10": 2.93, "rev-vdW-DF2": 2.53, "RPBE": 1.49}, {"member": "1", "note": "Its own record lists a doubt.", "r²SCAN+rVV10": 2.83, "rev-vdW-DF2": 2.27, "RPBE": 1.11}], "agreement": {"margin": 0.03, "all methods but RPBE": {"on_each_member's_sign": {"agree": 2, "disagree": 0}, "on_each_pair's_order": {"agree": 1, "disagree": 0}}, "all methods": {"on_each_member's_sign": {"agree": 2, "disagree": 0}, "on_each_pair's_order": {"agree": 1, "disagree": 0}}, "rev-vdW-DF2 against r²SCAN+rVV10": {"on_each_member's_sign": {"agree": 2, "disagree": 0}, "on_each_pair's_order": {"agree": 1, "disagree": 0}, "mean_difference": -0.48, "mean_absolute_difference_as_percent_of_the_mean_size": 16.7, "mean_absolute_difference_in_changes_between_members_as_percent_of_their_mean_size": 160.0}, "RPBE against r²SCAN+rVV10": {"on_each_member's_sign": {"agree": 2, "disagree": 0}, "on_each_pair's_order": {"agree": 1, "disagree": 0}, "mean_difference": -1.58, "mean_absolute_difference_as_percent_of_the_mean_size": 54.9, "mean_absolute_difference_in_changes_between_members_as_percent_of_their_mean_size": 280.0}}}]}